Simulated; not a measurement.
{"formula": "BaLaCrO4", "space_group": "I4mm", "property": "dielectric response", "method": {"name": "r²SCAN+U (U = 1 eV on Cr) finite displacements for the vibrations and the Born charges, by forces and Berry phases, and HSE06 perturbation theory for the electronic permittivity, at 0 K, in its magnetic order and averaged over that order's domains", "program": "dft", "known_error": "In our tests of this method on magnetic insulators in which HSE06 gave a value, most of them with a U, the electronic permittivity was typically 5% from the measured one (12 crystals, whose mean errors reached 10%), and the static one typically 7% (15, many measured at room temperature, whose mean errors reached 21%)."}, "notes": ["Perturbation theory here doesn't take r²SCAN with spin, so the electronic permittivity is HSE06's, on the same structure.", "The indices and the reflectance, at normal incidence, hold well below the gap and above the vibrations, and the polarisability is by Clausius and Mossotti's relation. A single permittivity is a mean over directions, and the single index and the reflectance follow from the mean electronic permittivity. The principal indices are listed lowest first, and the birefringence is their spread.", "Tensors have x along a and y in the plane of a and b, and a Born tensor is that of the atom at its site's listed position, with a row for each direction of the field. An element's sites are numbered in the structure's order.", "The listed frequencies are harmonic, at Γ and transverse, with each degenerate set given once. Stability away from Γ wasn't calculated.", "The static permittivity is for a cell that keeps its shape, so it leaves out any part from a piezoelectric strain.", "The remaining notes are on the crystal's structure and ground state.", "In our tests on oxides, the gap in r²SCAN with a U missed measured ones by 0.5 eV on average, and was about as often too wide as too narrow.", "r²SCAN+U can choose the wrong magnetic order, or give one to a crystal that really has none."], "structure": {"cell": {"a": 3.934, "c": 12.773}, "sites": [["Ba", "2a", 0, 0, 0], ["La", "2a", 0, 0, 0.2829], ["Cr", "2a", 0, 0, 0.645], ["O", "2a", 0, 0, 0.4738], ["O", "2a", 0, 0, 0.8008], ["O", "4b", 0, 0.5, 0.1547]], "relaxed_in": "r²SCAN+U (U = 1 eV on Cr)", "starting_structure": "a calculated one from the Alexandria database"}, "values": {"static_permittivity": 24.1, "electronic_permittivity": 4.54, "ionic_permittivity": 19.5, "refractive_index": 2.13, "principal_refractive_indices": [2.113, 2.113, 2.166], "birefringence": 0.053, "reflectance_below_the_gap": 0.13, "electronic_polarisability_Å3_per_formula_unit": 12.8, "static_permittivity_tensor": [[25.8, 0, 0], [0, 25.8, 0], [0, 0, 20.6]], "electronic_permittivity_tensor": [[4.47, 0, 0], [0, 4.47, 0], [0, 0, 4.69]], "born_charges_e": [{"site": "Ba", "mean": 2.79, "tensor": [[2.63, 0, 0], [0, 2.63, 0], [0, 0, 3.09]]}, {"site": "La", "mean": 4.12, "tensor": [[4.0, 0, 0], [0, 4.0, 0], [0, 0, 4.36]]}, {"site": "Cr", "mean": 3.38, "tensor": [[3.55, 0, 0], [0, 3.55, 0], [0, 0, 3.03]]}, {"site": "O1", "mean": -2.64, "tensor": [[-2.06, 0, 0], [0, -2.06, 0], [0, 0, -3.81]]}, {"site": "O2", "mean": -2.52, "tensor": [[-2.26, 0, 0], [0, -2.26, 0], [0, 0, -3.04]]}, {"site": "O3", "mean": -2.56, "tensor": [[-3.63, 0, 0], [0, -2.23, 0], [0, 0, -1.82]]}], "infrared_active_frequencies_cm-1": [95, 143, 191, 214, 260, 271, 281, 383, 461, 526, 565], "permittivity_that_each_adds": [4.11, 7.26, 0.01, 1.78, 0.13, 3.29, 0.28, 1.72, 0.04, 0.17, 0.75], "other_optical_frequencies_cm-1": [328], "highest_polar_longitudinal_frequency_cm-1": 679}, "ground_state": {"method": "r²SCAN+U", "program": "dft", "energy_above_hull_meV_per_atom": 6, "magnetic_order": "antiferromagnetic"}, "notes_on_the_results": {"notes": ["Of the 19.5 that the ions add to the mean permittivity, 7.26 comes from the vibration at 143 cm⁻¹ (kinetic energy 46% O, 33% Ba and 21% Cr), 4.11 from that at 95 cm⁻¹ (59% La and 31% Ba) and 3.29 from that at 271 cm⁻¹ (68% O and 29% Cr). The polar vibrations' mean frequency, weighted by what each adds and taken over inverse squares, is 146 cm⁻¹.", "The lowest optical vibration's kinetic energy is 59% La and 31% Ba, and the highest one's 88% O and 12% Cr.", "For comparison, the crystal was relaxed again and calculated wholly in PBEsol, with a U of 2.8 eV on Cr. Its volume there is 2.3% smaller. Its gap on the k-mesh is then 2.28 eV. That gives a mean electronic permittivity of 5.43 and a static one of 25.5, with the lowest vibration at 93 cm⁻¹. That relaxation, and any run in PBEsol with phonons or Berry phases, count in this record's times, but not in its values."]}, "run_times": {"this_property": ["r²SCAN+U finite-difference Γ-point phonons with their ground state (14 atoms, 96 k-points, spin-polarised): 5.5 min on 16 vCPUs (Intel Xeon).", "r²SCAN+U single point with Berry-phase polarisation, 19 runs (14 atoms, 6×6×6 k-mesh, spin-polarised): 8 to 65 s each on 16 vCPUs, summing to 9.3 min.", "HSE06 single point (14 atoms, 36 k-points, spin-polarised): 26 s on 16 vCPUs (Intel Xeon).", "HSE06 DFPT permittivity and Born charges with their ground state (14 atoms, 36 k-points, further k-points of its own for the field's response, spin-polarised): 2.9 min on 32 vCPUs (Intel Xeon).", "PBEsol+U single point, 2 runs (14 atoms, spin-polarised): 12 s (48 k-points) and 20 s (200 k-points) on 4 vCPUs (AMD EPYC).", "PBEsol+U relaxation (14 atoms, 48 k-points, spin-polarised, 7 steps): 30 s on 4 vCPUs (AMD EPYC).", "PBEsol+U single point with band energies (14 atoms, 200 k-points, bands at 59 k-points, spin-polarised): 15 s on 16 vCPUs (AMD EPYC).", "PBEsol+U single point with band energies (14 atoms, 200 k-points, bands at 15 k-points, spin-polarised): 24 s on 4 vCPUs (AMD EPYC).", "PBEsol+U DFPT Γ-point phonons, permittivity and Born charges with their ground state (14 atoms, 96 k-points, further k-points of its own for the field's response, spin-polarised): 1.7 min on 16 vCPUs (Intel Xeon).", "Together these used 6.2 vCPU-hours."]}}